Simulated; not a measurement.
{"material": "Ni₅Ga₃ on SiGe(001)", "family": "metallic compounds on silicon and germanium", "design": {"semiconductor": "SiGe", "face": "(001)", "contact": "Ni5Ga3"}, "name": "Ni₅Ga₃ on SiGe(001)", "semiconductor": "SiGe", "semiconductor_face": "(001)", "contact": "Ni5Ga3", "contact_structure": "relaxed from COD 1523251", "contact_space_group": "Cmmm", "spin": "none, so any magnetic order is left out", "terminating_element": null, "segregated_element": null, "method": "Periodic cells of alternating semiconductor and contact, each with two interfaces and its own orientation of the contact, which takes the strain. The learned potential PET-MAD chose each cell's endings and arrangement. Our DFT code then relaxed all but the semiconductor's middle in r²SCAN (PAW, 480 eV). A barrier joins r²SCAN's Fermi level to the bulk's HSE06 band edges through the electrostatic potential in that middle, with spin–orbit coupling in the valence edge. It and the interface energy are means of the cell's two interfaces. The interface energy is against the bulk semiconductor and the strained contact, whose strain energy is the learned potential's, at the chemical potentials given, which are in the middle of any range that is left free, and against the pure element for any added atoms. That with no reservoir has each cell at the potentials that favour it least, of those that the two crystals allow. A relaxation has settled once its forces are under 0.12 eV/Å and the next step promises under 0.03 eV, or once they are under 0.35 eV/Å and two steps have gained under 0.03 eV.", "check_against_measurements": {"summary": "This method failed its comparison with measurements on such contacts. Against published barriers of 12 compound contacts on Si and Ge, half of them sputtered nitrides and most with one reading, it was 0.30 eV off (root mean square). The difference between two contacts was 0.36 eV off, which is worse than the 0.26 eV of predicting none, and had the right sign in only 7 of 18 pairs that differ by 0.2 eV or more. Three of the nitrides, including the worst miss, had an amorphous layer at the interface, which the calculation lacks, but it fails without them too. SiGe and interface energies are unchecked. So these values are this method's, and aren't known to be a real contact's.", "properties": {}}, "notes": ["with one cell, the barrier is that of the arrangement found, and another search could give a different one", "every interface is clean and at 0 K; the search lets the outer 3 to 4 Å of each crystal mix, which for a reactive metal can take up most or all of the contact, as that may be only 11 Å thick", "the search is short and can miss the lowest arrangement, and the barriers have no image lowering or band bending", "the k-mesh is shifted to leave out the zone's centre, so states at a band's very edge aren't sampled; a negative barrier means that the Fermi level lies in the band, and its size is rough", "VASP supplied the band edges' small steps from the k-mesh to the true extrema, and the spin–orbit shift", "SiGe is an ordered crystal, which stands for the alloy with equal parts"], "electron_barrier_eV": 0.69, "hole_barrier_eV": 0.35, "hse06_band_gap_eV": 1.03, "interface_energy_J_per_m2": 0.35, "interface_energy_with_no_reservoir_J_per_m2": 0.78, "values_are": "means over the cells", "cells_without_a_result": 0, "barrier_standard_error_eV": 0.14, "barrier_standard_error_is": "from the 0.14 eV by which such a contact's cells usually scatter", "chemical_potentials_against_the_elements_eV": {"Si": 0.01, "Ge": 0.01, "Ni": -0.28, "Ga": -0.48}, "cells": [{"contact_face": "(100)", "contact_strains_percent": [6.0, 5.4], "area_angstrom2": 61.5, "formula": "Ga24Ge36Ni51Si40", "electron_barrier_eV": 0.69, "hole_barrier_eV": 0.35, "interface_energy_J_per_m2": 0.35, "rough_electron_barriers_at_the_semiconductors_upper_and_lower_faces_from_the_field_in_its_middle_eV": [0.77, 0.6], "k_mesh": [4, 4, 1], "largest_force_eV_per_angstrom": 0.041, "relaxation_settled": true, "thickest_mixed_layer_angstrom": 1.0, "contact_atoms": 75, "contact_atoms_over_3.6_angstrom_from_the_semiconductors": 44, "structure_from_the_learned_potential": {"lattice_angstrom": [[7.841, 0.0, 0.0], [0.0, 7.841, 0.0], [1.979, 2.144, 39.493]], "species": ["Ni", "Ni", "Ni", "Ni", "Ni", "Ni", "Ga", "Ga", "Ga", "Ga", "Ni", "Ni", "Ga", "Ga", "Ni", "Ni", "Ni", "Ni", "Ni", "Ni", "Ni", "Ni", "Si", "Si", "Si", "Si", "Ni", "Ge", "Ge", "Ge", "Ge", "Si", "Si", "Si", "Si", "Ge", "Ge", "Ge", "Ge", "Si", "Si", "Si", "Si", "Ge", "Ge", "Ge", "Ge", "Si", "Si", "Si", "Si", "Ge", "Ge", "Ge", "Ge", "Si", "Si", "Si", "Si", "Ge", "Ge", "Ge", "Ge", "Si", "Si", "Si", "Si", "Ge", "Ge", "Ge", "Ge", "Si", "Si", "Si", "Si", "Ge", "Ge", "Ge", "Ge", "Si", "Si", "Si", "Si", "Ge", "Ge", "Ge", "Ge", "Si", "Si", "Si", "Si", "Ge", "Ge", "Ge", "Ni", "Ge", "Ni", "Ni", "Si", "Si", "Si", "Si", "Ni", "Ni", "Ni", "Ni", "Ni", "Ni", "Ni", "Ga", "Ga", "Ga", "Ni", "Ga", "Ni", "Ga", "Ga", "Ni", "Ni", "Ni", "Ni", "Ni", "Ni", "Ni", "Ni", "Ga", "Ga", "Ni", "Ni", "Ga", "Ga", "Ga", "Ga", "Ni", "Ni", "Ni", "Ni", "Ni", "Ni", "Ni", "Ni", "Ga", "Ga", "Ni", "Ni", "Ga", "Ga", "Ga", "Ga", "Ni", "Ni"], "cartesian_positions_angstrom": [[3.912, 1.962, -16.082], [0.006, 1.962, -16.08], [7.837, 5.934, -16.076], [3.921, 5.933, -16.075], [5.88, 3.957, -15.98], [1.96, 3.928, -15.919], [7.813, 3.949, -14.648], [3.946, 3.948, -14.648], [5.88, 1.864, -14.558], [5.88, 6.065, -14.549], [3.891, 0.038, -14.531], [0.029, 0.038, -14.53], [1.958, 6.069, -14.53], [1.961, 1.761, -14.484], [1.958, 3.898, -13.272], [5.88, 3.984, -13.127], [5.879, 0.056, -13.059], [3.983, 5.905, -12.982], [7.776, 5.908, -12.981], [7.782, 2.043, -12.986], [3.985, 2.042, -12.985], [1.958, 7.772, -12.902], [3.963, 0.068, -11.887], [7.794, 0.07, -11.886], [3.807, 3.975, -11.848], [0.11, 3.977, -11.847], [1.959, 5.475, -11.394], [3.921, 2.02, -10.41], [7.843, 2.022, -10.41], [7.722, 6.02, -10.392], [4.041, 6.014, -10.394], [1.961, 5.884, -9.08], [5.882, 1.962, -9.056], [1.962, 1.983, -9.05], [5.882, 5.84, -8.944], [1.962, 0.011, -7.672], [1.961, 3.936, -7.652], [5.882, 0.014, -7.627], [5.882, 3.867, -7.596], [3.904, 3.921, -6.236], [3.909, 0.002, -6.252], [0.017, 3.921, -6.236], [0.013, 0.002, -6.252], [3.921, 5.881, -4.852], [3.921, 1.96, -4.852], [0.0, 5.881, -4.852], [0.0, 1.96, -4.852], [5.881, 1.96, -3.465], [5.881, 5.881, -3.465], [1.96, 1.96, -3.465], [1.96, 5.881, -3.465], [5.881, 3.921, -2.079], [5.881, 0.0, -2.079], [1.96, 3.921, -2.079], [1.96, 0.0, -2.079], [0.0, 0.0, -0.693], [0.0, 3.921, -0.693], [3.921, 0.0, -0.693], [3.921, 3.921, -0.693], [0.0, 1.96, 0.693], [0.0, 5.881, 0.693], [3.921, 1.96, 0.693], [3.921, 5.881, 0.693], [1.96, 5.881, 2.079], [1.96, 1.96, 2.079], [5.881, 5.881, 2.079], [5.881, 1.96, 2.079], [1.96, 0.0, 3.465], [1.96, 3.921, 3.465], [5.881, 0.0, 3.465], [5.881, 3.921, 3.465], [3.921, 3.921, 4.852], [3.921, 0.0, 4.852], [7.841, 3.921, 4.852], [7.841, 0.0, 4.852], [3.906, 5.882, 6.259], [3.952, 1.958, 6.224], [7.839, 5.877, 6.311], [7.833, 1.96, 6.186], [1.945, 1.972, 7.524], [5.925, 1.956, 7.616], [5.826, 5.86, 7.706], [1.992, 5.866, 7.722], [1.965, 0.1, 8.987], [1.996, 3.81, 9.024], [5.842, 0.02, 9.058], [5.792, 3.866, 9.071], [3.895, 0.697, 10.322], [7.813, 3.905, 10.372], [7.836, 0.032, 10.402], [3.893, 3.171, 10.463], [0.921, 5.878, 11.311], [3.511, 5.68, 11.494], [0.041, 1.993, 11.775], [3.942, 3.693, 12.633], [3.94, 0.322, 12.719], [0.003, 7.525, 12.841], [7.802, 4.449, 12.958], [5.797, 2.328, 13.022], [2.114, 2.315, 13.027], [6.25, 6.038, 13.551], [1.566, 6.043, 13.685], [3.92, 6.064, 13.854], [5.776, 0.332, 14.189], [2.103, 0.342, 14.242], [0.028, 2.111, 14.266], [5.77, 4.036, 14.422], [2.088, 4.018, 14.439], [3.942, 2.145, 14.565], [0.008, 7.736, 15.584], [0.008, 4.435, 15.637], [3.945, 7.776, 15.847], [5.844, 6.136, 15.821], [3.935, 4.417, 15.859], [2.021, 6.126, 15.873], [5.95, 2.121, 15.922], [1.931, 2.126, 15.944], [3.947, 2.153, 17.187], [0.013, 2.167, 17.225], [5.939, 4.15, 17.293], [1.931, 4.144, 17.311], [5.935, 0.182, 17.356], [1.939, 0.186, 17.362], [0.003, 6.112, 17.452], [3.941, 6.103, 17.588], [0.015, 0.423, 18.879], [3.938, 0.433, 18.866], [5.895, 2.178, 18.854], [1.982, 2.175, 18.855], [0.011, 3.928, 18.861], [3.939, 3.908, 18.843], [5.916, 6.077, 18.885], [1.953, 6.08, 18.875], [0.018, 6.094, 20.235], [3.934, 6.088, 20.221], [5.893, 4.121, 20.384], [1.979, 4.124, 20.376], [5.893, 0.218, 20.382], [1.981, 0.215, 20.381], [0.018, 2.18, 20.55], [3.939, 2.174, 20.548], [0.018, 4.33, 21.891], [3.936, 4.339, 21.896], [5.888, 6.092, 21.898], [1.987, 6.091, 21.899], [0.016, 7.865, 21.887], [3.937, 7.834, 21.903], [5.901, 2.17, 21.905], [1.977, 2.171, 21.902], [0.019, 2.182, 23.304], [3.938, 2.168, 23.281]]}, "structure_relaxed_in_r2scan": {"lattice_angstrom": [[7.841, 0.0, 0.0], [0.0, 7.841, 0.0], [1.978, 2.144, 39.516]], "species": ["Ni", "Ni", "Ni", "Ni", "Ni", "Ni", "Ga", "Ga", "Ga", "Ga", "Ni", "Ni", "Ga", "Ga", "Ni", "Ni", "Ni", "Ni", "Ni", "Ni", "Ni", "Ni", "Si", "Si", "Si", "Si", "Ni", "Ge", "Ge", "Ge", "Ge", "Si", "Si", "Si", "Si", "Ge", "Ge", "Ge", "Ge", "Si", "Si", "Si", "Si", "Ge", "Ge", "Ge", "Ge", "Si", "Si", "Si", "Si", "Ge", "Ge", "Ge", "Ge", "Si", "Si", "Si", "Si", "Ge", "Ge", "Ge", "Ge", "Si", "Si", "Si", "Si", "Ge", "Ge", "Ge", "Ge", "Si", "Si", "Si", "Si", "Ge", "Ge", "Ge", "Ge", "Si", "Si", "Si", "Si", "Ge", "Ge", "Ge", "Ge", "Si", "Si", "Si", "Si", "Ge", "Ge", "Ge", "Ni", "Ge", "Ni", "Ni", "Si", "Si", "Si", "Si", "Ni", "Ni", "Ni", "Ni", "Ni", "Ni", "Ni", "Ga", "Ga", "Ga", "Ni", "Ga", "Ni", "Ga", "Ga", "Ni", "Ni", "Ni", "Ni", "Ni", "Ni", "Ni", "Ni", "Ga", "Ga", "Ni", "Ni", "Ga", "Ga", "Ga", "Ga", "Ni", "Ni", "Ni", "Ni", "Ni", "Ni", "Ni", "Ni", "Ga", "Ga", "Ni", "Ni", "Ga", "Ga", "Ga", "Ga", "Ni", "Ni"], "cartesian_positions_angstrom": [[3.916, 1.962, -16.098], [0.001, 1.96, -16.094], [7.837, 5.928, -16.079], [3.923, 5.927, -16.079], [5.878, 3.949, -15.979], [1.96, 3.943, -15.926], [7.813, 3.935, -14.657], [3.946, 3.934, -14.655], [5.878, 1.847, -14.536], [5.88, 6.069, -14.547], [3.896, 0.043, -14.546], [0.023, 0.042, -14.546], [1.959, 6.086, -14.54], [1.959, 1.759, -14.498], [1.958, 3.895, -13.257], [5.88, 3.982, -13.108], [5.88, 0.036, -13.04], [3.965, 5.904, -13.01], [7.794, 5.905, -13.009], [7.811, 2.04, -12.968], [3.945, 2.039, -12.968], [1.959, 7.787, -12.917], [3.954, 0.058, -11.89], [7.805, 0.059, -11.889], [3.813, 3.988, -11.839], [0.104, 3.989, -11.839], [1.959, 5.491, -11.385], [3.922, 2.016, -10.426], [7.84, 2.017, -10.426], [7.728, 6.028, -10.392], [4.033, 6.025, -10.393], [1.96, 5.873, -9.064], [5.881, 1.967, -9.06], [1.961, 1.988, -9.056], [5.88, 5.834, -8.94], [1.961, 0.01, -7.682], [1.96, 3.932, -7.652], [5.881, 0.016, -7.638], [5.881, 3.866, -7.597], [3.906, 3.918, -6.236], [3.909, 0.002, -6.255], [0.015, 3.918, -6.236], [0.012, 0.002, -6.255], [3.921, 5.881, -4.852], [3.921, 1.96, -4.852], [0.0, 5.881, -4.852], [0.0, 1.96, -4.852], [5.881, 1.96, -3.465], [5.881, 5.881, -3.465], [1.96, 1.96, -3.465], [1.96, 5.881, -3.465], [5.881, 3.921, -2.079], [5.881, 0.0, -2.079], [1.96, 3.921, -2.079], [1.96, 0.0, -2.079], [0.0, 0.0, -0.693], [0.0, 3.921, -0.693], [3.921, 0.0, -0.693], [3.921, 3.921, -0.693], [0.0, 1.96, 0.693], [0.0, 5.881, 0.693], [3.921, 1.96, 0.693], [3.921, 5.881, 0.693], [1.96, 5.881, 2.079], [1.96, 1.96, 2.079], [5.881, 5.881, 2.079], [5.881, 1.96, 2.079], [1.96, 0.0, 3.465], [1.96, 3.921, 3.465], [5.881, 0.0, 3.465], [5.881, 3.921, 3.465], [3.921, 3.921, 4.852], [3.921, 0.0, 4.852], [7.841, 3.921, 4.852], [7.841, 0.0, 4.852], [3.908, 5.885, 6.248], [3.955, 1.956, 6.224], [7.84, 5.882, 6.306], [7.827, 1.958, 6.185], [1.944, 1.96, 7.51], [5.925, 1.96, 7.616], [5.828, 5.876, 7.688], [1.994, 5.879, 7.7], [1.962, 0.099, 8.996], [2.018, 3.818, 8.986], [5.835, 0.026, 9.063], [5.795, 3.886, 9.059], [3.89, 0.743, 10.324], [7.838, 3.899, 10.327], [7.829, 0.027, 10.401], [3.898, 3.208, 10.441], [0.893, 5.864, 11.32], [3.465, 5.657, 11.53], [0.048, 2.001, 11.789], [3.926, 3.652, 12.63], [3.949, 0.334, 12.701], [-0.0, 7.493, 12.855], [7.804, 4.468, 13.016], [5.794, 2.324, 13.029], [2.108, 2.3, 13.05], [6.245, 6.036, 13.557], [1.605, 6.037, 13.67], [3.94, 6.07, 13.872], [5.775, 0.328, 14.192], [2.118, 0.326, 14.248], [0.023, 2.138, 14.265], [5.755, 4.036, 14.431], [2.102, 4.013, 14.455], [3.942, 2.132, 14.563], [0.011, 7.753, 15.608], [0.009, 4.428, 15.67], [3.947, 7.76, 15.865], [5.852, 6.133, 15.813], [3.934, 4.447, 15.887], [2.019, 6.121, 15.866], [5.965, 2.118, 15.927], [1.92, 2.12, 15.955], [3.952, 2.16, 17.166], [0.012, 2.159, 17.249], [5.938, 4.139, 17.306], [1.933, 4.132, 17.333], [5.939, 0.186, 17.374], [1.936, 0.188, 17.376], [0.003, 6.121, 17.455], [3.942, 6.115, 17.621], [0.016, 0.419, 18.896], [3.939, 0.451, 18.878], [5.885, 2.178, 18.869], [1.991, 2.172, 18.868], [0.007, 3.929, 18.868], [3.942, 3.898, 18.856], [5.917, 6.074, 18.898], [1.952, 6.077, 18.884], [0.017, 6.092, 20.246], [3.932, 6.087, 20.241], [5.893, 4.129, 20.405], [1.979, 4.132, 20.388], [5.893, 0.209, 20.401], [1.983, 0.205, 20.398], [0.017, 2.182, 20.555], [3.936, 2.176, 20.57], [0.019, 4.327, 21.91], [3.933, 4.338, 21.919], [5.886, 6.093, 21.919], [1.985, 6.091, 21.922], [0.018, 7.863, 21.91], [3.936, 7.84, 21.923], [5.9, 2.166, 21.914], [1.973, 2.167, 21.91], [0.017, 2.179, 23.304], [3.936, 2.177, 23.283]]}}], "notes_on_the_results": {"notes": ["the search could add or remove atoms at the chemical potentials given, as if from a reservoir, and the interface energy includes what that gained; had the two crystals been their only source, with pure elements left over, the same cells would give 0.78 J/m², or less if those elements reacted in turn"]}, "run_times": ["structure search with the learned potential PET-MAD, 4 runs (151 to 240 atoms): 791 to 1,433 s each on 16 vCPUs (AMD EPYC, Intel Xeon).", "r²SCAN relaxation in our DFT code (151 atoms): 129 s on 16 vCPUs (AMD EPYC).", "r²SCAN single point in our DFT code (151 atoms): 1,838 s on 16 vCPUs (AMD EPYC)."]}